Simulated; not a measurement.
{"formula": "Ba2Cu2Te2S", "space_group": "C2/m", "property": "electric field gradients and quadrupole couplings", "method": {"name": "r²SCAN+rVV10", "program": "dft", "known_error": "In our tests on 74 crystals, 83 quadrupole couplings of various elements lay typically 10% from the measured ones, and within 25% four times in five, though small ones can be far off."}, "notes": ["The gradients are for atoms at rest. Vzz is the tensor's principal value of largest size. A coupling is the size of eQVzz/h, for the isotope's tabulated quadrupole moment Q (Stone, IAEA, INDC(NDS)-0833, 2021).", "Spin–orbit coupling is left out, which can move the gradients at and beside Te. In our tests it moved some heavy elements' by next to nothing, and Bi's in Bi₂Se₃ by over half.", "The remaining notes are on the crystal's structure and ground state.", "r²SCAN+rVV10 puts Cu's and Ag's filled d levels too high, so such a compound's gap is typically 0.6 to 1.1 eV too narrow, and can close.", "With spin–orbit coupling a gap in r²SCAN+rVV10 is usually too narrow, so it needn't be nearer the real one than the gap without."], "values": {"sites": {"Ba": {"Vzz_1e21_V_per_m2": -3.17, "asymmetry": 0.77, "isotope": "137Ba", "quadrupole_coupling_size_MHz": 18.1, "highest_NQR_line_MHz": 9.91}, "Cu": {"Vzz_1e21_V_per_m2": -1.08, "asymmetry": 0.57, "Vzz_axis": "towards a neighbouring S", "isotope": "63Cu", "quadrupole_coupling_size_MHz": 5.73, "highest_NQR_line_MHz": 3.01}, "Te": {"Vzz_1e21_V_per_m2": -17.4, "asymmetry": 0.45}, "S": {"Vzz_1e21_V_per_m2": 7.48, "asymmetry": 0.05, "isotope": "33S", "quadrupole_coupling_size_MHz": 12.5, "highest_NQR_line_MHz": 6.27}}}, "structure": {"cell": {"a": 12.749, "b": 4.339, "c": 8.032, "beta": 121.05}, "sites": [["Ba", "4i", 0.4572, 0, 0.7068], ["Cu", "4i", 0.2044, 0, 0.0657], ["Te", "4i", 0.1868, 0, 0.7189], ["S", "2a", 0, 0, 0]], "relaxed_in": "r²SCAN+rVV10", "starting_structure": "a calculated one from the Alexandria database"}, "ground_state": {"method": "r²SCAN+rVV10", "program": "dft", "energy_above_hull_meV_per_atom": 31, "magnetic_order": "none"}, "notes_on_the_results": {"notes": ["By Löwdin's projections, Cu's d orbitals hold 9.84 electrons, and dxy + dx²−y² − (dxz + dyz)/2 − dz² is 0.00, with z along the axis of Vzz. These counts move charge from anions to cations, so they compare only between sites with like neighbours, and to about 0.03 electron. A positive imbalance makes Vzz more positive, but uneven p orbitals, which aren't counted, often outweigh it."]}, "run_times": {"this_property": ["r²SCAN+rVV10 single point with electric field gradients (7 atoms, 200 k-points): 25 s on 4 vCPUs (AMD EPYC).", "r²SCAN+rVV10 single point (7 atoms, 200 k-points): 24 s on 4 vCPUs (AMD EPYC).", "Together these used 3.3 vCPU-minutes."]}}